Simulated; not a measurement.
{"formula": "ZrSnS3", "space_group": "Pnma", "property": "relaxed structure and ground state", "method": {"name": "r²SCAN", "program": "dft", "spin_orbit_shift_from": {"band gap": "r²SCAN+SOC", "formation energy": "r²SCAN+SOC"}, "in_general": "The crystal is relaxed with density functional theory in a plane-wave PAW code, using r²SCAN, a meta-GGA functional, with spin. DFT starts from a learned potential's guess (PET-MAD or PET-OMat) where that lies near the starting structure, and from the starting structure too where the guess goes far. A few collinear magnetic orders are tried wherever a moment survives, and the relaxation keeps the starting symmetry unless such an order lowers it. All this is at 0 K, for perfectly ordered crystals, without zero-point energy, spin–orbit coupling, a Hubbard U or long-range dispersion forces."}, "structure": {"cell": {"a": 9.466, "b": 3.742, "c": 14.101}, "sites": [["Zr", "4c", 0.1584, 0.25, 0.0491], ["Sn", "4c", 0.0541, 0.25, 0.6692], ["S", "4c", 0.0128, 0.25, 0.8941], ["S", "4c", 0.1753, 0.25, 0.4955], ["S", "4c", 0.2674, 0.25, 0.2144]], "relaxed_in": "r²SCAN", "starting_structure": "a measured one from the Crystallography Open Database", "before_relaxation": {"space_group": "Pnma", "cell": {"a": 9.188, "b": 3.717, "c": 13.839}, "sites": [["Zr", "4c", 0.1638, 0.25, 0.0495], ["Sn", "4c", 0.0367, 0.25, 0.6715], ["S", "4c", 0.0123, 0.25, 0.8924], ["S", "4c", 0.1682, 0.25, 0.4918], ["S", "4c", 0.2742, 0.25, 0.2166]]}}, "values": {"volume_Å3_per_atom": 24.98, "density_g_per_cm3": 4.07, "formation_energy_eV_per_atom": -1.289, "cohesive_energy_eV_per_atom": 4.85, "band_gap_eV": 1.26, "least_direct_gap_eV": 1.26, "formation_energy_with_spin_orbit_eV_per_atom": -1.284, "band_gap_with_spin_orbit_eV": 1.26, "magnetic_order": "none"}, "measured": ["Measured at 295 K: a = 9.188 Å, b = 3.717 Å and c = 13.839 Å (Meetsma et al., Acta Crystallographica C, 1993; COD 2001131). The relaxed volume is 5.7% larger. In the measured cell, the relaxed fractional coordinates put every atom within 0.17 Å of its measured place."], "notes_on_the_results": {"notes": ["Relaxed ZrSnS₃: space group Pnma, 20 atoms in the primitive cell, 24.98 Å³ per atom, 4.07 g/cm³", "Neighbours: Zr has 6 S at 2.55 to 2.60 Å [ZrS₆ octahedron, angles 86 to 94°]. Sn has 4 S (2 at 2.60, 1 at 2.70 and 1 at 3.20 Å) [SnS₄, all to one side, with angles of 81, 87, 92 and 162°; 2 more S at 3.69 Å]. S1 has 3 Zr (1 at 2.58 and 2 at 2.60 Å) and 1 Sn at 3.20 Å. S2 has 2 Zr at 2.56 Å and 1 Sn at 2.70 Å. S3 has 1 Zr at 2.55 Å and 2 Sn at 2.60 Å. The shortest Zr–Sn distance is 3.71 Å, Zr–Zr 3.74 Å and Sn–Sn 3.74 Å.", "The strongest bonds, judged by their lengths, form chains, and the shortest contact between those is Sn–S at 3.20 Å.", "DFT ends in this structure both from the starting structure and from a learned potential's guess.", "Formation energy: −1.289 eV per atom, from ω-Zr (space group P6/mmm, lower in r²SCAN than its usual form), grey Sn (space group Fd-3m) and orthorhombic S₈ (space group Fddd).", "Magnetism: no moments survive from a start with parallel spins.", "Band gap (r²SCAN): 1.26 eV, direct, at a point near k = (0.22, 0, 0). Here k is in the reciprocal axes of the conventional cell.", "Band gap in r²SCAN, with spin–orbit coupling: 1.26 eV, against 1.26 eV without it. With it the gap is direct, or nearly so.", "In r²SCAN the coupling raises the formation energy by 0.005 eV per atom, to −1.284."]}, "run_times": {"this_calculation": ["r²SCAN single point, 3 runs (20 atoms): from 9 s (16 k-points) to 25 s (20 k-points, spin-polarised) on 4 vCPUs (AMD EPYC), summing to 57 s.", "r²SCAN relaxation, 2 runs (20 atoms): 10 s (20 k-points, 8 steps) and 10 s (72 k-points, 2 steps) on 16 vCPUs (AMD EPYC).", "r²SCAN relaxation, 2 runs (20 atoms, 16 k-points): 22 s (5 steps) and 32 s (6 steps) on 4 vCPUs (AMD EPYC).", "r²SCAN single point with band energies (20 atoms, 20 k-points, bands at 43 k-points): 13 s on 16 vCPUs (AMD EPYC).", "r²SCAN single point with band energies, 2 runs (20 atoms, 20 k-points): 13 s (bands at 7 k-points) and 15 s (bands at 15 k-points) on 4 vCPUs (AMD EPYC).", "r²SCAN+SOC single point with band energies (20 atoms, 16 k-points, bands at 13 k-points): 14 s on 16 vCPUs (AMD EPYC).", "Together these used 22 vCPU-minutes."]}}